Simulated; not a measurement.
{"formula": "Sr2Zn4InGa3", "space_group": "P-4m2", "property": "Bader charges", "method": {"name": "r²SCAN, with Bader's analysis of the density", "program": "our DFT code", "known_error": "In our tests on over 100 crystals, our DFT code's and VASP's mean charges of an element differed by 0.01 e in the median, and by about 0.3 e at most, in perchlorates, where our DFT code's match a calculation with all the electrons."}, "notes": ["Sites are numbered by element in the order of the structure's list, and are given only where an element's atoms differ by 0.05 e or more.", "A Bader charge is not an oxidation state: in a salt it's usually smaller, and in an alloy it also counts how the atoms share the space.", "Our own script averages the atoms' charges, and gives any maximum of the density on a bond between two like atoms of a non-metal or metalloid to those atoms.", "Electrons between the atoms, as in an electride, count as an atom's unless the density has a maximum there."], "values": {"mean_charges_e": {"Sr": 1.36, "Zn": -0.28, "In": -0.17, "Ga": -0.47}, "charges_of_unlike_sites_e": {"Zn1": -0.18, "Zn2": -0.18, "Zn3": -0.39, "Ga1": -0.35, "Ga2": -0.54}, "mean_basin_volumes_Å3": {"Sr": 19.4, "Zn": 19.6, "In": 24.9, "Ga": 22.6}}, "structure": {"cell": {"a": 4.38, "c": 10.951}, "sites": [["Sr", "2g", 0, 0.5, 0.2404], ["Zn", "1a", 0, 0, 0], ["Zn", "1b", 0.5, 0.5, 0], ["Zn", "2g", 0, 0.5, 0.6449], ["In", "1c", 0.5, 0.5, 0.5], ["Ga", "1d", 0, 0, 0.5], ["Ga", "2g", 0, 0.5, 0.874]], "relaxed_in": "r²SCAN", "starting_structure": "a calculated one from the Alexandria database"}, "ground_state": {"method": "r²SCAN", "program": "our DFT code", "energy_above_hull_meV_per_atom": 25, "magnetic_order": "none"}, "run_times": {"this_property": ["Our DFT code, r²SCAN single point with Bader charges (10 atoms, 384 k-points): 38 s on 4 vCPUs (AMD EPYC)."]}}